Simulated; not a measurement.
{"formula": "AgAlSnSe4", "space_group": "I-4", "property": "relaxed structure and formation energy", "method": {"name": "r²SCAN+rVV10", "program": "dft", "known_error": "On compounds with a large volume per atom in our tests, it missed measured formation enthalpies by 0.06 eV per atom and volumes by 1.7% on average. Its competing phases and elements may have used any of our builds. Put on one zero, their energies agreed within 0.13 meV per atom in nine of ten, but about one magnetic run in fifty ended in another state."}, "notes": ["A learned potential took the relaxation's first steps, and DFT finished it. No distortion of lower symmetry was looked for, except any that an order of spins or orbitals brings, so the crystal may be unstable against one.", "The values with spin–orbit coupling rest on a further run, with no atom moved. All the others leave it out.", "The hull is built from a list of measured and predicted phases of these elements, in the same method. Most of those were relaxed by a learned potential and then loosely by DFT, which in a few left the potential's cell as it was.", "In our tests the cohesive energies of 22 transition metals missed by 0.4 eV per atom on average, and a compound carries its elements' errors in proportion.", "The formation energy is relative to fcc Ag, fcc Al, grey Sn and trigonal Se.", "Our list of phases has no other structure of this formula, so none was compared.", "The relaxed crystal is itself among the listed phases, one from the Materials Project.", "r²SCAN+rVV10 puts Cu's and Ag's filled d levels too high, so such a compound's gap is typically 0.6 to 1.1 eV too narrow, and can close."], "values": {"formation_energy_eV_per_atom": -0.583, "energy_above_hull_meV_per_atom": 14, "cohesive_energy_eV_per_atom": 3.61, "band_gap_eV": 1.55, "gap_is_direct": true, "least_direct_gap_eV": 1.55, "density_g_per_cm3": 5.06, "volume_Å3_per_atom": 26.7, "magnetic_order": "none", "formation_energy_with_spin_orbit_eV_per_atom": -0.58, "band_gap_with_spin_orbit_eV": 1.46, "least_direct_gap_with_spin_orbit_eV": 1.46, "dimensions_of_bonding": 3, "is_polar": false, "nearest_neighbours_Å": {"Al–Se": 2.4, "Sn–Se": 2.55, "Ag–Se": 2.64}, "neighbours": {"Ag": "4 Se at 2.64 Å [AgSe₄ tetrahedron]", "Al": "4 Se at 2.40 Å [AlSe₄ tetrahedron, angles 103 to 123°]", "Sn": "4 Se at 2.55 Å [SnSe₄ tetrahedron]", "Se": "1 Al at 2.40 Å, 1 Sn at 2.55 Å and 1 Ag at 2.64 Å"}, "shortest_distances_of_other_pairs_Å": {"Ag–Al": 3.99, "Al–Sn": 3.99}, "lowest_mixture_of_other_formulas": [{"formula": "AgAlSe2", "space_group": "I-42d", "share_of_atoms": 0.571, "formation_energy_eV_per_atom": -0.712, "structure_is_from": "the Materials Project"}, {"formula": "SnSe2", "space_group": "P-3m1", "share_of_atoms": 0.429, "formation_energy_eV_per_atom": -0.443, "structure_is_from": "the Materials Project"}], "energy_above_that_mixture_meV_per_atom": 14}, "measured": ["Measured on AgAlSnSe4 (tetragonal): band gap 1.85 eV."], "structure": {"cell": {"a": 5.907, "c": 10.712}, "sites": [["Ag", "2a", 0, 0, 0], ["Al", "2c", 0, 0.5, 0.25], ["Sn", "2b", 0, 0, 0.5], ["Se", "8g", 0.2465, 0.2402, 0.3563]], "relaxed_in": "r²SCAN+rVV10", "before_relaxation": {"source": "a calculated one from the Materials Project", "space_group": "I-4", "cell": {"a": 6.056, "c": 10.812}, "sites": [["Ag", "2a", 0, 0, 0], ["Al", "2c", 0, 0.5, 0.25], ["Sn", "2b", 0, 0, 0.5], ["Se", "8g", 0.2407, 0.2452, 0.3579]]}}, "notes_on_the_results": {"notes": ["Through its 4 Se, Ag shares corners with 4 Al and 4 Sn. Through its 4 Se, Al shares corners with 4 Ag and 4 Sn. Through its 4 Se, Sn shares corners with 4 Ag and 4 Al.", "No moments survive from a start with parallel spins.", "The band gap is direct, at Γ."]}, "run_times": {"relaxation_and_ground_state": ["The learned potential PET-MAD, first guess at the structure, which DFT may not use (7 atoms): 15 s on 4 vCPUs (AMD EPYC).", "r²SCAN+rVV10 single point, 3 runs (7 atoms): from 4 s (32 k-points) to 42 s (200 k-points) on 4 vCPUs, summing to 58 s.", "r²SCAN+rVV10 relaxation (7 atoms, 4×4×4 k-mesh, 6 steps): 9 s on 4 vCPUs (Intel Xeon 6975P-C).", "r²SCAN+rVV10 single point with band energies, 2 runs (7 atoms, 4×4×4 k-mesh): 5 s (bands at 3 k-points) and 28 s (bands at 62 k-points) on 4 vCPUs (Intel Xeon).", "r²SCAN+rVV10+SOC single point with band energies (7 atoms, 32 k-points, bands at 8 k-points): 11 s on 4 vCPUs (AMD EPYC 9R45).", "Together these used 8.4 vCPU-minutes."]}}